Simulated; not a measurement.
{"formula": "Ac2Ga2S", "space_group": "R-3m", "property": "relaxed structure and formation energy", "method": {"name": "r²SCAN+rVV10", "program": "dft", "known_error": "On compounds with a large volume per atom in our tests, it missed measured formation enthalpies by 0.06 eV per atom and volumes by 1.7% on average."}, "notes": ["A learned potential took the relaxation's first steps, and DFT finished it. No distortion of lower symmetry was looked for, except any that an order of spins or orbitals brings, so the crystal may be unstable against one.", "The values with spin–orbit coupling rest on a further run, with no atom moved. All the others leave it out.", "The hull is built from a list of measured and predicted phases of these elements, in the same method. Most of those were relaxed by a learned potential and then loosely by DFT, which in a few left the potential's cell as it was.", "The states at the Fermi level are averaged over about 0.1 eV.", "The formation energy is relative to fcc Ac, α-Ga and orthorhombic S₈.", "Our list of phases has no other structure of this formula, so none was compared.", "Actinium has no stable isotope, so this crystal is radioactive."], "structure": {"cell": {"a": 4.34, "c": 24.772}, "sites": [["Ac", "6c", 0, 0, 0.4073], ["Ga", "6c", 0, 0, 0.1753], ["S", "3a", 0, 0, 0]], "relaxed_in": "r²SCAN+rVV10", "before_relaxation": {"source": "a guess, made by putting other elements into another crystal's structure, and relaxing or resizing it with learned potentials", "space_group": "R-3m", "cell": {"a": 4.325, "c": 24.847}, "sites": [["Ac", "6c", 0, 0, 0.4071], ["Ga", "6c", 0, 0, 0.1752], ["S", "3a", 0, 0, 0]]}}, "values": {"formation_energy_eV_per_atom": -1.423, "energy_above_hull_meV_per_atom": 0, "cohesive_energy_eV_per_atom": 4.79, "band_gap_eV": 0.0, "states_at_fermi_level_per_eV_per_atom": 0.37, "unenhanced_sommerfeld_coefficient_mJ_per_K2_per_mol_of_atoms": 0.86, "density_g_per_cm3": 7.71, "volume_Å3_per_atom": 26.94, "magnetic_order": "none", "formation_energy_with_spin_orbit_eV_per_atom": -1.419, "band_gap_with_spin_orbit_eV": 0.0, "states_at_fermi_level_with_spin_orbit_per_eV_per_atom": 0.36, "dimensions_of_bonding": 3, "is_polar": false, "nearest_neighbours_Å": {"Ga–Ga": 2.54, "Ac–S": 3.1}, "neighbours": {"Ac": "3 S at 3.10 Å and 6 Ga (3 at 3.26 and 3 at 3.55 Å)", "Ga": "3 Ga at 2.54 Å and 6 Ac (3 at 3.26 and 3 at 3.55 Å)", "S": "6 Ac at 3.10 Å [SAc₆ octahedron]"}, "lowest_mixture_of_other_formulas": [{"formula": "AcGa2", "space_group": "P6/mmm", "share_of_atoms": 0.6, "formation_energy_eV_per_atom": -0.766, "structure_is_by_analogy": true}, {"formula": "AcS", "space_group": "Fm-3m", "share_of_atoms": 0.4, "formation_energy_eV_per_atom": -2.333, "structure_is_by_analogy": true}], "energy_above_that_mixture_meV_per_atom": -30}, "notes_on_the_results": {"notes": ["Through its 3 S, Ac shares edges with 3 Ac, and corners with 9 Ac (Ac–S–Ac 89 to 180°). That count leaves out Ga.", "The relaxed crystal is itself among the listed phases, one built by analogy with a form of Ac₂Ga₂Te.", "No lower state came from starting with parallel spins."]}, "run_times": {"relaxation_and_ground_state": ["The learned potential PET-MAD, first guess at the structure, which DFT may not use (5 atoms): 11 s on 4 vCPUs (AMD EPYC).", "r²SCAN+rVV10 single point, 5 runs (5 atoms): from 6 s (256 k-points, light settings) to 19 s (256 k-points, spin-polarised, light settings) on 4 vCPUs (AMD EPYC), summing to 59 s.", "r²SCAN+rVV10 relaxation (5 atoms, 338 k-points, 6 steps): 48 s on 4 vCPUs (AMD EPYC).", "r²SCAN+rVV10 single point with band energies (5 atoms, 392 k-points, bands at 180 k-points): 6 s on 16 vCPUs (AMD EPYC).", "r²SCAN+rVV10 single point with density of states (5 atoms, 196 k-points, 1,568-point k-mesh for the density of states): 14 s on 4 vCPUs (AMD EPYC).", "r²SCAN+rVV10+SOC single point with density of states (5 atoms, 196 k-points, 1,568-point k-mesh for the density of states): 98 s on 16 vCPUs (Intel Xeon).", "Together these used 37 vCPU-minutes."]}}